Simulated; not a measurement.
{"formula": "SbP", "space_group": "C2/m", "property": "relaxed structure and formation energy", "method": {"name": "r²SCAN+rVV10", "program": "dft"}, "notes": ["A learned potential took the relaxation's first steps, and DFT finished it. No distortion of lower symmetry was looked for, except any that an order of spins or orbitals brings, so the crystal may be unstable against one.", "The values with spin–orbit coupling rest on a further run, with no atom moved. All the others leave it out.", "The hull is built from a list of measured and predicted phases of these elements, in the same method. Most of those were relaxed by a learned potential and then loosely by DFT, which in a few left the potential's cell as it was.", "The states at the Fermi level are averaged over about 0.1 eV."], "values": {"formation_energy_eV_per_atom": 0.082, "energy_above_hull_meV_per_atom": 82, "cohesive_energy_eV_per_atom": 3.09, "band_gap_eV": 0.0, "states_at_fermi_level_per_eV_per_atom": 0.22, "unenhanced_sommerfeld_coefficient_mJ_per_K2_per_mol_of_atoms": 0.53, "density_g_per_cm3": 4.7, "volume_Å3_per_atom": 26.95, "magnetic_order": "none", "formation_energy_with_spin_orbit_eV_per_atom": 0.083, "band_gap_with_spin_orbit_eV": 0.0, "states_at_fermi_level_with_spin_orbit_per_eV_per_atom": 0.23, "dimensions_of_bonding": 3, "is_polar": false, "nearest_neighbours_Å": {"P–P": 2.21, "Sb–P": 2.57}, "neighbours": {"Sb": "1 P at 2.57 Å and 4 Sb (1 at 3.01, 1 at 3.10 and 2 at 3.19 Å)", "P": "2 P at 2.21 Å (92° apart) and 1 Sb at 2.57 Å"}, "lowest_mixture_of_other_formulas": [{"formula": "P", "share_of_atoms": 0.5}, {"formula": "Sb", "share_of_atoms": 0.5}], "energy_above_that_mixture_meV_per_atom": 82}, "structure": {"cell": {"a": 11.627, "b": 3.186, "c": 6.109, "beta": 107.68}, "sites": [["Sb", "4i", 0.0013, 0, 0.2546], ["P", "4i", 0.2331, 0, 0.369]], "relaxed_in": "r²SCAN+rVV10", "before_relaxation": {"source": "a calculated one from the Alexandria database", "space_group": "C2/m", "cell": {"a": 11.793, "b": 3.22, "c": 6.168, "beta": 106.19}, "sites": [["Sb", "4i", 0.0067, 0, 0.2586], ["P", "4i", 0.2361, 0, 0.3712]]}}, "notes_on_the_results": {"notes": ["The formation energy is relative to rhombohedral Sb and black P (measured enthalpies usually start from red P or else from white P, which lies higher).", "Another structure of this formula, one built by analogy with a form of SbAs, in space group R3m, lies 1 meV per atom below the crystal, which counts as a tie, and its volume is about 14% smaller.", "The relaxed crystal is itself among the listed phases, one from Alexandria.", "No moments survive from a start with parallel spins."], "on_the_method": {"known_error": "On compounds with a large volume per atom in our tests, it missed measured formation enthalpies by 0.06 eV per atom and volumes by 1.7% on average. Its competing phases and elements may have used any of our builds. Put on one zero, their energies agreed within 0.13 meV per atom in nine of ten, but about one magnetic run in fifty ended in another state."}}, "run_times": {"relaxation_and_ground_state": ["The learned potential PET-MAD, first guess at the structure, which DFT may not use (4 atoms): 11 s on 4 vCPUs (Intel Xeon).", "r²SCAN+rVV10 single point, 3 runs (4 atoms): from 7 s (96 k-points, spin-polarised) to 11 s (288 k-points, spin-polarised, light settings) on 4 vCPUs (AMD EPYC), summing to 25 s.", "r²SCAN+rVV10 relaxation, 2 runs (4 atoms): 8 s (392 k-points, 8 steps) and 17 s (2,112 k-points, 7 steps) on 16 vCPUs (AMD EPYC).", "r²SCAN+rVV10 single point with band energies (4 atoms, 432 k-points, bands at 577 k-points): 8 s on 16 vCPUs (AMD EPYC).", "r²SCAN+rVV10 single point with density of states (4 atoms, 1,470 k-points): 9 s on 16 vCPUs (AMD EPYC).", "r²SCAN+rVV10+SOC single point with density of states (4 atoms, 1,470 k-points): 19 s on 16 vCPUs (AMD EPYC).", "Together these used 19 vCPU-minutes."]}}